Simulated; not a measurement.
{"formula": "MgCd4S5", "space_group": "R3m", "property": "surface energy and band edges", "of": {"face": "(1 1 -2 3)", "terminations": ["Cd, with S at 0.11 Å, Cd at 0.41 Å, S at 0.52 Å, Cd at 0.83 Å, S at 0.93 Å and Mg at 1.23 Å beneath it as cut", "S, with Cd at 0.11 Å, S at 0.41 Å and Mg at 0.50 Å beneath it as cut"]}, "method": {"name": "r²SCAN+rVV10 on a slab", "program": "dft"}, "notes": ["The cut breaks 7.5 Cd–S (2.53 Å) and 1.7 Mg–S (2.48 Å) bonds per nm², for the two new faces together.", "The slab's two sides differ, so its energy and stress are their means, and any pair of numbers is in the order of the terminations.", "The slab is bare and stoichiometric. A learned potential (PET-OMat) chose its cut.", "The remaining notes are on the crystal's structure and ground state.", "The gap in r²SCAN+rVV10 is typically 20 to 30% too narrow, by our tests."], "caution": "Some of these results are doubtful; see the notes after them.", "structure": {"cell": {"a": 4.108, "c": 50.325}, "sites": [["Mg", "3a", 0, 0, 0], ["Cd", "3a", 0, 0, 0.2], ["Cd", "3a", 0, 0, 0.398], ["Cd", "3a", 0, 0, 0.6008], ["Cd", "3a", 0, 0, 0.7991], ["S", "3a", 0, 0, 0.1497], ["S", "3a", 0, 0, 0.3476], ["S", "3a", 0, 0, 0.5506], ["S", "3a", 0, 0, 0.7488], ["S", "3a", 0, 0, 0.9515]], "relaxed_in": "r²SCAN+rVV10", "starting_structure": "a calculated one from the Alexandria database", "slab": {"atoms": 80, "thickness_A": 16.3, "surface_cell": {"a": 7.12, "b": 16.94, "gamma": 94.0}}}, "values": {"mean_surface_energy_J_per_m2": null, "ionisation_energy_eV": null, "electron_affinity_eV": null}, "ground_state": {"method": "r²SCAN+rVV10", "program": "dft", "energy_above_hull_meV_per_atom": 16, "magnetic_order": "none"}, "notes_on_the_results": {"notes": ["As cut, the slab has an electric field inside, from a polar cut or from charge that passes between its sides, and it wasn't relaxed. Another termination of this face needn't have one. Such a field tilts a slab's levels, and makes its energy depend on its thickness. So its figures are unreliable, and none is given as a value."], "on_the_method": {"known_error": "None applies, since it gives no value."}}, "run_times": {"this_property": ["The learned potential PET-OMat, first guess at the structure, which DFT may not use (10 atoms): 10 s on 4 vCPUs (AMD EPYC).", "The learned potential PET-OMat, screening and relaxations of candidate slabs, 4 runs (at most 128 atoms): from 37 s (1 face) to 3.7 min (14 faces) on 16 vCPUs (Intel Xeon), summing to 7.0 min.", "r²SCAN+rVV10 relaxation in a fixed cell, 4 runs (cell with vacuum): from 33 s (50 atoms, 3 k-points, 4 steps) to 88 s (80 atoms, 4 k-points, 4 steps) on 16 vCPUs (AMD EPYC), summing to 4.0 min.", "r²SCAN+rVV10 single point, 19 runs: from 15 s (20 atoms, 42 k-points) to 13 min (100 atoms, 28 k-points, cell with vacuum) on 16 vCPUs, summing to 46 min.", "r²SCAN+rVV10 single point, 4 runs (10 atoms): from 16 s to 27 s (both of those: 72 k-points) on 4 vCPUs (AMD EPYC), summing to 85 s.", "r²SCAN+rVV10 single point with band energies, 2 runs (80 atoms, cell with vacuum): 4.0 min (6 k-points, bands at 17 k-points) and 4.6 min (5 k-points, bands at 15 k-points) on 16 vCPUs.", "r²SCAN+rVV10 single point with band energies, 2 runs (10 atoms, bands at 1 k-point): 8 s (25 k-points) and 11 s (49 k-points) on 4 vCPUs (AMD EPYC).", "HSE06 single point (10 atoms, 49 k-points): 24 s on 16 vCPUs (AMD EPYC).", "HSE06 single point, 2 runs (50 atoms, cell with vacuum): 13 min (2 k-points) and 31 min (3 k-points) on 16 vCPUs (AMD EPYC).", "Together these used 30 vCPU-hours.", "These runs were for 6 cuts of its faces together."]}}